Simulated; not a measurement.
{"formula": "NbS2Cl2", "space_group": "C2/m", "property": "relaxed structure and ground state", "method": {"name": "vdW-DF-cx", "program": "VASP 6.6.1", "in_general": "The crystal is relaxed with density functional theory in VASP, a plane-wave PAW code, using vdW-DF-cx, a nonlocal van der Waals functional, with spin. DFT starts from a learned potential's guess (PET-MAD or PET-OMat) where that lies near the starting structure, and from the starting structure too where the guess goes far. A few collinear magnetic orders are tried wherever a moment survives, and the relaxation keeps the starting symmetry unless such an order lowers it. All this is at 0 K, for perfectly ordered crystals, without zero-point energy, spin–orbit coupling or a Hubbard U. VASP gives the energies, forces and stresses, and our own optimiser moves the atoms and the cell, with the stress corrected for the finite cutoff."}, "structure": {"cell": {"a": 6.216, "b": 11.058, "c": 6.688, "beta": 110.8}, "sites": [["Nb", "4g", 0, 0.1297, 0], ["S", "4i", 0.1514, 0, 0.325], ["S", "4i", 0.3475, 0, 0.1393], ["Cl", "8j", 0.223, 0.2075, 0.7701]], "relaxed_in": "vdW-DF-cx", "starting_structure": "a measured one from the Crystallography Open Database", "before_relaxation": {"space_group": "C2/m", "cell": {"a": 6.278, "b": 11.091, "c": 6.693, "beta": 111.06}, "sites": [["Nb", "4g", 0, 0.1295, 0], ["S", "4i", 0.1468, 0, 0.3242], ["S", "4i", 0.3441, 0, 0.1477], ["Cl", "8j", 0.2214, 0.2077, 0.7653]]}}, "values": {"volume_Å3_per_atom": 21.49, "density_g_per_cm3": 3.52, "formation_energy_eV_per_atom": -1.177, "band_gap_eV": 1.35, "least_direct_gap_eV": 1.35, "magnetic_order": "none"}, "measured": ["Measured at an unlisted temperature: a = 6.278 Å, b = 11.091 Å, c = 6.693 Å and β = 111.06° (Rijnsdorp et al., Journal of Solid State Chemistry 30, 365, 1979; COD 1522781). The relaxed volume is 1.2% smaller. In the measured cell, the relaxed fractional coordinates put every atom within 0.07 Å of its measured place."], "notes_on_the_results": {"notes": ["Relaxed NbS₂Cl₂: space group C2/m, 10 atoms in the primitive cell, 21.49 Å³ per atom, 3.52 g/cm³", "Neighbours: Nb has 4 S (2 at 2.48 and 2 at 2.49 Å), 4 Cl (2 at 2.56 and 2 at 2.59 Å) and 1 Nb at 2.87 Å. S1 has 1 S at 2.03 Å and 2 Nb at 2.49 Å. S2 has 1 S at 2.03 Å and 2 Nb at 2.48 Å. Cl has 2 Nb at 2.56 and 2.59 Å (105° apart).", "The strongest bonds, judged by their lengths, form layers, and the shortest contact between those is S–S at 3.49 Å.", "Formation energy: −1.177 eV per atom, from bcc Nb (space group Im-3m), orthorhombic S₈ (space group Fddd) and Cl₂ molecules.", "Magnetism: no moments survive from a start with parallel spins.", "Band gap (vdW-DF-cx): 1.35 eV, direct, at the zone-boundary point k = (0, 1, 0.5). The conduction bands are as low at a point near k = (0.07, 1, 0.35), to within 0.01 eV. Here k is in the reciprocal axes of the conventional cell."]}, "run_times": {"this_calculation": ["VASP, vdW-DF-cx single point (10 atoms, 3×3×3 k-mesh, spin-polarised, light settings): 75 s on 16 vCPUs (AMD EPYC).", "The learned potential PET-OMat, finite-difference Hessian to precondition DFT's relaxation, 2 runs (10 atoms): 7 to 10 s each on 4 vCPUs (Intel Xeon).", "VASP, vdW-DF-cx relaxation, 2 runs (10 atoms): 3.9 min (100 k-points, 3 steps) and 4.0 min (3×3×3 k-mesh, 7 steps) on 16 vCPUs (AMD EPYC).", "VASP, vdW-DF-cx single point with band energies (10 atoms, 45 k-points, bands at 139 k-points): 2.7 min on 16 vCPUs (Intel Xeon).", "Together these used 3.2 vCPU-hours."]}}